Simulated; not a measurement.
{"formula": "Sr2La2CuTi3O12", "space_group": "P4/mmm", "property": "Bader charges", "method": {"name": "r²SCAN+U (U = 3 eV on Cu and 1.4 eV on Ti), with Bader's analysis of the density", "program": "our DFT code", "known_error": "In our tests on over 100 crystals, our DFT code's and VASP's mean charges of an element differed by 0.01 e in the median, and by about 0.3 e at most, in perchlorates, where our DFT code's match a calculation with all the electrons."}, "notes": ["Sites are numbered by element in the order of the structure's list, and are given only where an element's atoms differ by 0.05 e or more.", "A Bader charge is not an oxidation state: in a salt it's usually smaller, and in an alloy it also counts how the atoms share the space.", "Our own script averages the atoms' charges, and gives any maximum of the density on a bond between two like atoms of a non-metal or metalloid to those atoms.", "The remaining notes are on the crystal's structure and ground state.", "In our tests on ten oxides and oxychlorides of divalent Cu, the gap in r²SCAN with a U missed measured ones by 0.4 eV on average, and was from 1.0 too narrow to 0.4 too wide.", "r²SCAN+U can choose the wrong magnetic order, or give one to a crystal that really has none."], "values": {"mean_charges_e": {"Sr": 1.62, "La": 2.17, "Cu": 1.13, "Ti": 2.35, "O": -1.31}, "charges_of_unlike_sites_e": {"O1": -1.33, "O2": -1.32, "O3": -1.25, "O4": -1.35, "O5": -1.32}, "mean_basin_volumes_Å3": {"Sr": 17.3, "La": 17.3, "Cu": 9.1, "Ti": 6.7, "O": 12.9}}, "structure": {"cell": {"a": 3.858, "c": 17.041}, "sites": [["Sr", "2g", 0, 0, 0.099], ["La", "2g", 0, 0, 0.3737], ["Cu", "1c", 0.5, 0.5, 0], ["Ti", "1d", 0.5, 0.5, 0.5], ["Ti", "2h", 0.5, 0.5, 0.2528], ["O", "2e", 0, 0.5, 0.5], ["O", "2f", 0, 0.5, 0], ["O", "2h", 0.5, 0.5, 0.15], ["O", "2h", 0.5, 0.5, 0.3869], ["O", "4i", 0, 0.5, 0.2766]], "relaxed_in": "r²SCAN+U (U = 3 eV on Cu and 1.4 eV on Ti)", "starting_structure": "a calculated one from the Open Quantum Materials Database"}, "ground_state": {"method": "r²SCAN+U", "program": "our DFT code", "energy_above_hull_meV_per_atom": 36, "magnetic_order": "antiferromagnetic"}, "run_times": {"this_property": ["Our DFT code, r²SCAN+U single point with Bader charges (40 atoms, 100 k-points, spin-polarised): 55 s on 16 vCPUs (AMD EPYC)."]}}